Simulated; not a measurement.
{"formula": "Cu7V6O19", "space_group": "P-1", "property": "electric field gradients and quadrupole couplings", "method": {"name": "r²SCAN+U (U = 3 eV on Cu and 1 eV on V)", "program": "dft", "known_error": "In our tests on 74 crystals, none a known magnet or with a U, 83 quadrupole couplings lay typically 10% from the measured ones, but small ones can be far off, and in four salts with nearly degenerate d orbitals Fe's Mössbauer splittings were mostly 1.6 to 3 times too large."}, "notes": ["The gradients are for atoms at rest. Vzz is the tensor's principal value of largest size. A coupling is the size of eQVzz/h, for the isotope's tabulated quadrupole moment Q (Stone, IAEA, INDC(NDS)-0833, 2021). A site's number counts its element's sites in the structure's order.", "The gradients are those of the magnetic state, whose order, uneven filling of the orbitals or slight distortion can give a site a gradient or an asymmetry that the structure's symmetry forbids. Where it makes a site's atoms differ, the largest is given. An NQR line leaves out the hyperfine field of that order, which would split it.", "The remaining notes are on the crystal's structure and ground state.", "In our tests on ten oxides and oxychlorides of divalent Cu, the gap in r²SCAN with a U missed measured ones by 0.4 eV on average, and was from 1.0 too narrow to 0.4 too wide.", "r²SCAN+U can choose the wrong magnetic order, or give one to a crystal that really has none.", "With a U, an order of the d orbitals can distort a crystal far more than it really does."], "caution": "Some of these results are doubtful; see the notes after them.", "values": {"sites": {"Cu1": {"Vzz_1e21_V_per_m2": -18.4, "asymmetry": 0.27, "Vzz_axis": "at 88° to its shortest bond (to O)", "isotope": "63Cu", "quadrupole_coupling_size_MHz": 98.0, "highest_NQR_line_MHz": 49.6}, "Cu2": {"Vzz_1e21_V_per_m2": 2.45, "asymmetry": 0.89, "Vzz_axis": "at 89° to its shortest bond (to O)", "isotope": "63Cu", "quadrupole_coupling_size_MHz": 13.0, "highest_NQR_line_MHz": 7.31}, "Cu3": {"Vzz_1e21_V_per_m2": -2.4, "asymmetry": 0.55, "Vzz_axis": "at 19° to its shortest bond (to O)", "isotope": "63Cu", "quadrupole_coupling_size_MHz": 12.8, "highest_NQR_line_MHz": 6.7}, "Cu4": {"Vzz_1e21_V_per_m2": -1.61, "asymmetry": 0.68, "Vzz_axis": "at 25° to its shortest bond (to O)", "isotope": "63Cu", "quadrupole_coupling_size_MHz": 8.56, "highest_NQR_line_MHz": 4.6}, "V1": {"Vzz_1e21_V_per_m2": -1.71, "asymmetry": 0.92, "isotope": "51V", "quadrupole_coupling_size_MHz": 2.15, "highest_NQR_line_MHz": 0.42}, "V2": {"Vzz_1e21_V_per_m2": 2.93, "asymmetry": 0.35, "isotope": "51V", "quadrupole_coupling_size_MHz": 3.69, "highest_NQR_line_MHz": 0.78}, "V3": {"Vzz_1e21_V_per_m2": -2.96, "asymmetry": 0.5, "isotope": "51V", "quadrupole_coupling_size_MHz": 3.72, "highest_NQR_line_MHz": 0.777}, "O1": {"Vzz_1e21_V_per_m2": -0.86, "asymmetry": 0.23, "isotope": "17O", "quadrupole_coupling_size_MHz": 0.534, "highest_NQR_line_MHz": 0.159}, "O2": {"Vzz_1e21_V_per_m2": -1.97, "asymmetry": 0.31, "isotope": "17O", "quadrupole_coupling_size_MHz": 1.22, "highest_NQR_line_MHz": 0.36}, "O3": {"Vzz_1e21_V_per_m2": 0.48, "asymmetry": 0.94, "isotope": "17O", "quadrupole_coupling_size_MHz": 0.297, "highest_NQR_line_MHz": 0.079}, "O4": {"Vzz_1e21_V_per_m2": -1.87, "asymmetry": 0.96, "isotope": "17O", "quadrupole_coupling_size_MHz": 1.16, "highest_NQR_line_MHz": 0.309}, "O5": {"Vzz_1e21_V_per_m2": -1.17, "asymmetry": 0.52, "isotope": "17O", "quadrupole_coupling_size_MHz": 0.723, "highest_NQR_line_MHz": 0.207}, "O6": {"Vzz_1e21_V_per_m2": -2.5, "asymmetry": 0.6, "isotope": "17O", "quadrupole_coupling_size_MHz": 1.55, "highest_NQR_line_MHz": 0.437}, "O7": {"Vzz_1e21_V_per_m2": -2.42, "asymmetry": 0.7, "isotope": "17O", "quadrupole_coupling_size_MHz": 1.5, "highest_NQR_line_MHz": 0.417}, "O8": {"Vzz_1e21_V_per_m2": -2.2, "asymmetry": 0.98, "isotope": "17O", "quadrupole_coupling_size_MHz": 1.36, "highest_NQR_line_MHz": 0.361}, "O9": {"Vzz_1e21_V_per_m2": -3.17, "asymmetry": 0.4, "isotope": "17O", "quadrupole_coupling_size_MHz": 1.96, "highest_NQR_line_MHz": 0.572}, "O10": {"Vzz_1e21_V_per_m2": 2.07, "asymmetry": 0.83, "isotope": "17O", "quadrupole_coupling_size_MHz": 1.28, "highest_NQR_line_MHz": 0.348}}}, "structure": {"cell": {"a": 7.217, "b": 7.735, "c": 7.784, "alpha": 111.37, "beta": 108.3, "gamma": 106.55}, "sites": [["Cu", "1a", 0, 0, 0], ["Cu", "2i", 0.1336, 0.8032, 0.3159], ["Cu", "2i", 0.1786, 0.3126, 0.5109], ["Cu", "2i", 0.3274, 0.5252, 0.2053], ["V", "2i", 0.1926, 0.7124, 0.8779], ["V", "2i", 0.3194, 0.1308, 0.8409], ["V", "2i", 0.4838, 0.1702, 0.289], ["O", "1d", 0.5, 0, 0], ["O", "2i", 0.0359, 0.4879, 0.1941], ["O", "2i", 0.0747, 0.8686, 0.7765], ["O", "2i", 0.1592, 0.2031, 0.7074], ["O", "2i", 0.2148, 0.9219, 0.1442], ["O", "2i", 0.2645, 0.6168, 0.6754], ["O", "2i", 0.324, 0.2475, 0.0942], ["O", "2i", 0.3475, 0.9389, 0.6184], ["O", "2i", 0.4036, 0.6804, 0.063], ["O", "2i", 0.4514, 0.3006, 0.4912]], "relaxed_in": "r²SCAN+U (U = 3 eV on Cu and 1 eV on V)", "starting_structure": "a calculated one from the Open Quantum Materials Database"}, "ground_state": {"method": "r²SCAN+U", "program": "dft", "energy_above_hull_meV_per_atom": 0, "magnetic_order": "antiferromagnetic"}, "notes_on_the_results": {"notes": ["By Löwdin's projections, Cu1's d orbitals hold 9.30 electrons, and dxy + dx²−y² − (dxz + dyz)/2 − dz² is −0.61, with z along the axis of Vzz; Cu2's d orbitals hold 9.75 electrons, and dxy + dx²−y² − (dxz + dyz)/2 − dz² is −0.02, with z along the axis of Vzz; Cu3's d orbitals hold 9.74 electrons, and dxy + dx²−y² − (dxz + dyz)/2 − dz² is +0.03, with z along the axis of Vzz. These counts move charge from anions to cations, so they compare only between sites with like neighbours, and to about 0.03 electron. A positive imbalance makes Vzz more positive, but uneven p orbitals, which aren't counted, often outweigh it.", "Where the asymmetry is near 1, Vzz's sign and axis say little.", "The remaining notes are on the crystal's structure and ground state.", "The crystal's relaxation began in space group R-3 with 32 atoms in the primitive cell, and didn't keep that symmetry.", "The electrons with a U may settle in several states, and this is the lowest that a search found in this cell."]}, "run_times": {"this_property": ["r²SCAN+U single point with electric field gradients (64 atoms, 75 k-points, spin-polarised): 7.0 min on 16 vCPUs (AMD EPYC).", "r²SCAN+U single point (64 atoms, 75 k-points, spin-polarised): 12 min on 16 vCPUs (AMD EPYC).", "Together these used 5.1 vCPU-hours."]}}